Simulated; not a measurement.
{"formula": "Yb2NpO6", "space_group": "P4_2/mnm", "property": "effective masses", "method": {"name": "r²SCAN without spin–orbit coupling or phonons, as the bare bands' conductivity masses, averaged over each edge's carriers at 300 K", "program": "The DFT code and BoltzTraP2 26.3.1"}, "notes": ["A carrier's mass is the harmonic mean over directions.", "The distance to the next band is the least at one k-point, among the states within 0.1 eV of the edge.", "The masses are averaged over magnetic domains.", "The moments are held in their order, which a real crystal may have lost at 300 K. Another order, even of nearly the same energy, can halve or double a heavy mass.", "Values are capped at 50 mₑ. A heavier mass is only rough, and the interpolation's noise can make it far too light.", "In reality an actinide's 5f bands are much changed by spin–orbit coupling and by correlation, which are left out, so the figures for any edge that is made of them are only a rough guide.", "The remaining notes are on the crystal's structure and ground state.", "r²SCAN binds trivalent Yb too weakly, by about 0.6 eV for each Yb atom beyond its usual error, and divalent YbCl₂ by 0.4, in our tests against measurement. It also puts Yb's filled 4f levels too high, which narrows the gap of a compound of divalent Yb or closes it.", "A partly filled 5f shell has several states in r²SCAN, and a calculation can end in one that is up to 0.1 eV per atom above the lowest, with another gap and another ranking of the magnetic orders.", "The ground state's moments on neptunium are the spins alone, without the orbital moments that spin–orbit coupling brings. The real moments on neptunium, and their order, may be quite different, or they may vanish.", "r²SCAN puts the filled 5f levels of neptunium too high and the empty ones too low, so the real gap may be much wider than r²SCAN's, as it was by 1.5 to 2 eV in our tests of three dioxides.", "r²SCAN can choose the wrong magnetic order, or give one to a crystal that really has none."], "caution": "Some of these results are doubtful; see the notes after them.", "structure": {"cell": {"a": 4.999, "c": 10.181}, "sites": [["Yb", "4e", 0, 0, 0.3341], ["Np", "2a", 0, 0, 0], ["O", "4f", 0.2951, 0.2951, 0], ["O", "8j", 0.3144, 0.3144, 0.3431]], "relaxed_in": "r²SCAN", "starting_structure": "a guess, made by putting other elements into another crystal's structure, and relaxing or resizing it with learned potentials"}, "values": {"electron_mass_mₑ": "over 50", "electron_masses_by_direction_mₑ": {"in the ab plane": "over 50", "along c": 49}, "electron_density_of_states_mass_mₑ": 24, "effective_density_of_conduction_states_at_300_K_per_cm3": 3e+21, "distance_to_the_next_conduction_band_of_its_spin_eV": 0.0, "hole_mass_mₑ": "over 50", "hole_masses_by_direction_mₑ": {"in the ab plane": "over 50", "along c": "over 50"}, "hole_density_of_states_mass_mₑ": 29, "effective_density_of_valence_states_at_300_K_per_cm3": 4e+21, "distance_to_the_next_valence_band_of_its_spin_eV": 0.0}, "ground_state": {"method": "r²SCAN", "program": "dft", "energy_above_hull_meV_per_atom": 0, "magnetic_order": "antiferromagnetic"}, "notes_on_the_results": {"notes": ["Electrons: 60 mₑ in the ab plane and 49.1 along c, with a harmonic mean of 56. Their density-of-states mass, with all bands and valleys, is 24.5 mₑ. At the edge's own wavevector, the next band of its spin lies 0.01 eV higher. Among the states within 0.1 eV of the edge, that vertical distance falls to zero.", "Holes: 87 mₑ in the ab plane and 9500 along c, with a harmonic mean of 130. Their density-of-states mass, with all bands and valleys, is 29.4 mₑ. At the edge's own wavevector, the next band of its spin lies 0.05 eV lower. Among the states within 0.1 eV of the edge, that vertical distance falls to zero.", "The magnetic cell is twice as large as the crystal's primitive cell. That folds the bands, so the next band can be the same one, brought from another wavevector.", "The interpolation failed our checks on a uniform k-mesh of 100 points, so these masses are from one of 294, with any finer points near the band edges.", "A check of the slopes at some points suggests that the interpolation makes the holes about 8% too heavy."], "on_the_method": {"known_error": "We have no test on magnets or on bands as narrow as its electrons' and holes', whose masses depend strongly on the functional, and whose real carriers often hop as small polarons."}}, "run_times": {"this_property": ["r²SCAN single point with band energies, 14 runs (36 atoms, 72 k-points, spin-polarised): from 5.2 min (bands at 27 k-points) to 11 min (bands at 160 k-points) on 16 vCPUs (Intel Xeon), summing to 1.8 h.", "BoltzTraP2, band interpolation and Boltzmann transport, 2 runs (36 atoms, 28 bands): 5 s (27 irreducible k-points) and 5 s (64 irreducible k-points) on 4 vCPUs.", "Together these used 29 vCPU-hours."]}}